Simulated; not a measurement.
{"formula": "CH14CoN11O7", "space_group": "I4_1md", "property": "spin–orbit splittings at the band edges", "method": {"name": "r²SCAN with spin–orbit coupling", "program": "dft", "known_error": "In our tests on 11 semiconductors with no atom heavier than tellurium, r²SCAN's split-off energies were typically 5% under the measured ones (in Carrier and Wei, arXiv:cond-mat/0403409), while its gaps are usually too narrow, and its spin splittings have had only one test against measurement (Sakano et al., arXiv:1205.3005)."}, "notes": ["The bands, and so the gap, were made self-consistent with spin–orbit coupling, with no atom moved.", "Coordinates of k are in the reciprocal axes of the conventional cell.", "The remaining notes are on the crystal's structure and ground state.", "In a crystal of molecules, the gap in r²SCAN+rVV10 was typically 35 to 45% narrower than by G₀W₀ in our tests."], "values": {"r²SCAN_gap_without_the_coupling_eV": 2.24, "r²SCAN_gap_with_the_coupling_eV": 2.24, "valence_top_at": "near k = (0.08, 0.06, 0.03)", "conduction_bottom_at": "zone-boundary point k = (0.5, 0, 0.5)", "valence_spin_splitting_meV": 3, "valence_spin_splitting_coefficient_α_eV_Å": "under 0.05", "conduction_spin_splitting_meV": 0, "conduction_spin_splitting_coefficient_α_eV_Å": "under 0.05"}, "structure": {"cell": {"a": 7.778, "c": 18.923}, "sites": [["Co", "4a", 0, 0, -0.0004], ["C", "4a", 0, 0, 0.4471], ["O", "4a", 0, 0, 0.7049], ["O", "8b", 0, 0.3601, 0.8029], ["O", "8b", 0, 0.362, 0.116], ["O", "8b", 0, 0.3624, 0.3841], ["N", "4a", 0, 0, 0.1014], ["N", "4a", 0, 0, 0.5228], ["N", "4a", 0, 0, 0.8982], ["N", "8b", 0, 0.357, 0.6585], ["N", "8b", 0, 0.4143, 0.5928], ["N", "16c", 0.1732, 0.3196, 0.249], ["H", "8b", 0, 0.1004, 0.6742], ["H", "16c", 0.1332, 0.2954, 0.0019], ["H", "16c", 0.157, 0.2375, 0.2905], ["H", "16c", 0.1634, 0.2481, 0.2039]], "relaxed_in": "r²SCAN+rVV10", "starting_structure": "a measured one from the Crystallography Open Database"}, "ground_state": {"method": "r²SCAN+rVV10", "program": "dft", "energy_above_hull_meV_per_atom": 305, "magnetic_order": "none"}, "notes_on_the_results": {"notes": ["Without the coupling, neither edge is a threefold level that lies clear of the other bands, so no split-off energy is given.", "Spins at the valence edge: the band's two branches lie 2.9 meV apart. The edge lies 0.081 Å⁻¹ from Γ, where time reversal makes them meet, and under 1 meV higher than the band there. Near Γ they have no splitting that is linear in k, or one with a coefficient under 0.05 eV Å. The fit gives about 0.018, which is too small to be resolved here.", "Spins at the conduction edge: the band's two branches lie within 1 meV of each other. Near the zone-boundary point k = (0.5, 0, 0.5) they have no splitting that is linear in k, or one with a coefficient under 0.05 eV Å."]}, "run_times": {"this_property": ["r²SCAN single point (68 atoms, 16 k-points): 29 s on 4 vCPUs (Intel Xeon).", "r²SCAN single point (68 atoms, 75 k-points): 33 s on 16 vCPUs (Intel Xeon).", "r²SCAN single point with band energies, 2 runs (68 atoms, 16 k-points): 42 s (bands at 40 k-points) and 46 s (bands at 21 k-points) on 16 vCPUs (Intel Xeon).", "r²SCAN+SOC single point with band energies (68 atoms, 16 k-points, with a search for the band edges over many further k-points): 2.8 min on 16 vCPUs (Intel Xeon).", "Together these used 79 vCPU-minutes."]}}